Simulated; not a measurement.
{"step": "Ru(acac)2(CO)2* → Ru(acac)(CO)2* + acac*", "covered_by": "B*, 38 in the cell, or 23.9 a nm²", "abbreviations": {"acac": "acetylacetonate, C5H7O2"}, "face": "Ru(0001)", "about": "Part of a network of reactions for the thermal atomic layer deposition of Ru on itself. The slab was cut from the crystal at rev-vdW-DF2's lattice (a = 2.711, c = 4.276 Å), and is 6.4 Å thick, with its lowest 50% of atoms held. In rev-vdW-DF2's tests of this slab with Cl, CO and an adatom, a finer k-mesh than the energies' moved an energy of adsorption by up to 0.01 eV (0.5%), a wider cell (where the site was the same) by 0.01 eV (0.6%), and more held layers by 0.07 eV (3.3%), where the percentages are of those energies' mean size.", "method": "Plane-wave PAW DFT in our DFT code. rev-vdW-DF2 made the structures and vibrations, from starts that learned potentials proposed, and r²SCAN+rVV10, optB88-vdW and RPBE are single points on those structures. optB88-vdW is close kin to rev-vdW-DF2, so their agreement shows little. RPBE has no dispersion, so it binds large fragments too weakly, to the slab and to each other. A star marks what is adsorbed. Energies are electronic, with no zero-point energy unless they say so. PET-MAD ran with D3 dispersion. The slab is Ru100, with its lowest 50 atoms held, in a cell of 1.59 nm² by 30 Å, with a dipole correction. Its k-mesh is 2×2 shifted for structures and 3×3 shifted for energies, which are extrapolated from a Gaussian smearing of 0.2 eV. Each energy had a search for lower electronic states. rev-vdW-DF2's also tested for a magnet, and the other methods have spin only where it found one. In a bond or a structure the slab's atoms are marked (s) and the layer's (l), and z is from the slab's highest atom under the layer alone. Atoms count as bonded within 1.22 times the sum of their covalent radii plus 0.1 Å, and hollows of different stacking aren't told apart. Wavenumbers are with the slab held still, so by the reduced mass the stretch of a bond to one of its atoms is too low, by up to about half where that atom is much the lighter. The layer is held still too, so the stretch of a heavy atom's bond to one of its light atoms can be several times too low. The layer serves as the surface. Its atoms stay near their places in the lowest arrangement found in which all touch the slab, and none of the slab's moves by over about 1.8 Å. Each energy is taken against that layer alone. Whatever the equation names is added to the whole layer. Whether such a layer would form, or last at a process's temperature, isn't tested here. Each reactant and product is at its lowest found, in a cell of its own with the whole layer. But Ru(acac)2(CO)2* was sought by landing the free molecule, so a lower form may lie behind a barrier. A path may pass through such a form, and the values still count from the given one.", "the_layer_alone_in_rev-vdW-DF2": {"copies_by_their_bonds": {"B to 2 Ru": 17, "B to 3 Ru": 17, "B to 1 Ru": 4}, "contacts_of_bonding_length_between_copies": {"B–B": 65}}, "search": "The learned potential PET-MAD began 64 scans, and refined the lowest. DFT tried 1 of its lowest paths, and a lower one may exist. Moves between sites are taken to be faster than the step.", "known_errors": ["Against 15 barriers of small molecules on Ru, Rh, Ir and NiAl, derived from measurements (three are those of functionals that match molecular beams, one of them RPBE), the mean absolute error was 0.41 eV (46% of the mean size) in rev-vdW-DF2, 0.50 (55%) in r²SCAN+rVV10, 0.35 (39%) in optB88-vdW and 0.16 (18%) in RPBE. On average rev-vdW-DF2 put the 7 from the gas 0.56 eV (77%) too low, the 5 splittings on the surface 0.29 eV (31%) too low and the 3 recombinations 0.28 eV (22%) too high. In rev-vdW-DF2, 29 differences between them of over 0.2 eV (0.87 on average) were 58% off, and 86% had the right sign. So rev-vdW-DF2 missed our pass mark (0.2 eV and 25%, with differences under 50% off and 85% right in sign). RPBE met it. Trends between faces are barely tested. No measured case had a halogen, a precursor or a large ligand, or was on Mo or a silicide.", "In all 26 whole reactions that were checked against tabulated enthalpies (of metal halides, carbonyls and RuO₄), all four methods put the way from the gaseous precursor to the film too far uphill, by a mean 1.6 to 1.9 eV a molecule (47% to 57% of the mean size). Their spread doesn't show this error, and how it's shared among the steps is unknown.", "That check is of clean faces. Among spectators only two values were checked, water's binding among O on Ru and CO's barrier to burning among O on Rh (with 0.44 of a layer, against the measured 0.5), and the mean absolute error was 0.18 eV (20% of the mean size) in rev-vdW-DF2, 0.33 (37%) in r²SCAN+rVV10, 0.18 (21%) in optB88-vdW and 0.27 (30%) in RPBE. These are too few for a pass.", "A lower arrangement may exist. A fragment that is no step's reactant has seldom had such a start.", "Of 161 random states and tops on covered faces, a search twice as long from another seed found one lower by over 0.1 eV for 29 (18%), by 1.12 eV at most, and only a higher one for 25. It found one for 1 of the 2 that had none.", "In 14 random cases with no spin in the narrower cells, VASP's r²SCAN+rVV10 gave the saddles' heights over their two ends within 0.008 eV of this program's on average (1.0% of their mean size), and 0.04 eV at worst."], "outcome": "On the lowest proposed path DFT couldn't converge this step's saddle, so the barrier is only an estimate, which may be too high or too low. The top is no stationary point: DFT relaxed it with its reacting coordinates held where PET-MAD's path was highest, and with springs on any other bond within the adsorbate that was about to part. Its distances from the slab were held too, as a first relaxation slid away from that point or was otherwise unsound. ", "top_above_the_reactants_eV": {"clean": {"rev-vdW-DF2": 0.7, "r²SCAN+rVV10": 0.76, "optB88-vdW": 0.62, "RPBE": 0.78}}, "top_above_the_free_molecule_eV": {"clean": {"rev-vdW-DF2": -2.18, "r²SCAN+rVV10": -2.94, "optB88-vdW": -2.14, "RPBE": 1.31}}, "in_rev-vdW-DF2": {"apart": {"Ru(acac)2(CO)2*": "O to 1 B (×2); C to 1 B"}, "at_the_top": {"bonds_to_the_slab_Å": {"C8–B(l)": [1.68], "O15–B(l)": [1.52], "C30–B(l)": [1.55], "O31–B(l)": [1.42]}, "own_bonds_Å": {"C2–C6": 1.5, "C6–O7": 1.23, "C6–C8": 1.53, "C8–C10": 1.45, "C10–C11": 1.48, "C10–O15": 1.27, "C16–C20": 1.51, "Ru1–O21": 2.02, "C20–O21": 1.29, "C20–C22": 1.4, "C22–C24": 1.41, "C24–C25": 1.51, "Ru1–O29": 2.14, "C24–O29": 1.27, "Ru1–C30": 1.95, "C30–O31": 1.32, "Ru1–C32": 1.81, "C32–O33": 1.16}, "bader_charge_e": -1.71, "bader_charges_e": {"Ru1": 1.08, "C2": -0.0, "C6": 0.95, "O7": -1.11, "C8": -0.42, "C10": 0.75, "C11": 0.02, "O15": -1.26, "C16": 0.01, "C20": 0.72, "O21": -1.03, "C22": -0.05, "C24": 0.79, "C25": 0.01, "O29": -1.12, "C30": -0.06, "O31": -1.31, "C32": 0.96, "O33": -1.1}, "work_function_eV": {"the_layer_alone": 5.3, "with_it": 4.38}, "wavenumbers_cm-1": "66i 33 49 55 63 71 74 81 89 100 107 111 122 130 150 156 164 168 185 188 209 219 241 255 264 288 323 362 389 417 424 447 456 465 503 507 532 538 573 591 595 637 640 674 676 700 765 815 871 905 924 931 958 972 989 997 1000 1006 1010 1012 1033 1119 1177 1200 1207 1254 1326 1333 1338 1340 1359 1389 1392 1402 1410 1412 1416 1417 1422 1439 1490 1506 1536 1636 1967 2905 2930 2938 2940 2984 2997 2997 3005 3007 3042 3049 3055 3060 3105", "structure_Å": "Ru1 0.00 0.00 4.10; C2 4.10 3.07 4.59; H3 4.49 3.93 4.04; H4 4.72 2.18 4.40; H5 4.13 3.30 5.67; C6 2.67 2.78 4.23; O7 2.22 1.64 4.24; C8 1.82 4.00 3.88; H9 2.17 4.90 4.41; C10 0.39 3.78 4.03; C11 -0.53 4.78 4.64; H12 -0.54 5.67 3.98; H13 -0.17 5.11 5.62; H14 -1.54 4.37 4.70; O15 -0.15 2.74 3.52; C16 -2.99 -3.03 4.74; H17 -2.41 -3.74 4.15; H18 -4.05 -3.08 4.47; H19 -2.90 -3.30 5.81; C20 -2.45 -1.63 4.56; O21 -1.20 -1.62 4.22; C22 -3.29 -0.54 4.79; H23 -4.35 -0.75 4.94; C24 -2.87 0.80 4.87; C25 -3.88 1.90 5.04; H26 -3.63 2.51 5.92; H27 -4.91 1.52 5.14; H28 -3.83 2.56 4.16; O29 -1.65 1.18 4.79; C30 1.20 -1.02 2.95; O31 1.04 -2.32 2.85; C32 0.89 -0.57 5.56; O33 1.47 -0.92 6.51; B(l) 1.89 4.29 2.23; B(l) 0.21 2.01 2.24; B(l) 2.20 -0.39 1.95; B(l) 1.30 -2.93 1.61"}}, "notes": ["Ru(acac)2(CO)2* is taken as it lands from the gas, with no full bond from its Ru to the slab. A form with one may be much lower, and may be the one in which it lands on another face.", "On the clean face, the reactants are still whole on both sides of the saddle, so it only changes how they're bound.", "The two faces' tops are bound in unlike ways, so their difference includes a change of path.", "In RPBE the reactant lies above the free molecule at this structure, so barriers and rates from that state mean little there."], "doubts": ["Some of these results are doubtful; see the notes after them."], "notes_on_the_results": {"doubts": ["Ru(acac)2(CO)2* moves an atom of the slab or the layer by 0.83 Å, so it doesn't simply lie on the face as that was cut.", "The top moves an atom of the slab or the layer by 1.28 Å, so it doesn't simply lie on the face as that was cut."]}, "run_times": ["a search for a fragment's layers with the learned potential PET-MAD (138 atoms): 4,874 s on 16 vCPUs (Intel Xeon).", "anneals by molecular dynamics, and relaxations with a learned potential, and not DFT (138 atoms): 39 s on one shared H100.", "relaxations with a learned potential, and not DFT (138 atoms): 2 s on one shared H100.", "rev-vdW-DF2 relaxation of a slab in our DFT code, 5 runs (138 atoms): 167 to 607 s each on 16 vCPUs (AMD EPYC, Intel Xeon).", "rev-vdW-DF2 single point on a slab in our DFT code, with a search for lower electronic states, 2 runs (138 atoms): 164 to 929 s each on 16 vCPUs (AMD EPYC, Intel Xeon).", "a search for a fragment's poses with the learned potential PET-MAD (171 atoms): 2,871 s on 16 vCPUs (AMD EPYC).", "a search for a step's saddles with the learned potential PET-MAD (171 atoms): 8,801 s on 16 vCPUs (AMD EPYC).", "rev-vdW-DF2 search for a saddle and its ends in our DFT code, with the learned potential PET-MAD choosing the steps (171 atoms): 13,645 s on 16 vCPUs (Intel Xeon).", "a run of our DFT code that needed more memory, 2 runs (138 to 171 atoms): 394 to 743 s each on 16 vCPUs (Intel Xeon).", "rev-vdW-DF2 single point on a slab in our DFT code, with a search for lower electronic states, 2 runs (138 to 171 atoms): 705 to 1,004 s each on 32 vCPUs (Intel Xeon).", "r²SCAN+rVV10 single point on a slab in our DFT code, with a search for lower electronic states, 2 runs (138 to 171 atoms): 970 to 1,082 s each on 16 vCPUs (Intel Xeon).", "optB88-vdW single point on a slab in our DFT code, with a search for lower electronic states, 2 runs (138 to 171 atoms): 218 to 281 s each on 16 vCPUs (AMD EPYC, Intel Xeon).", "RPBE single point on a slab in our DFT code, with a search for lower electronic states, 2 runs (138 to 171 atoms): 103 to 223 s each on 16 vCPUs (AMD EPYC, Intel Xeon).", "rev-vdW-DF2 relaxation of a held top in our DFT code, with the learned potential PET-MAD choosing the steps (171 atoms): 366 s on 16 vCPUs (Intel Xeon).", "rev-vdW-DF2 force constants of an adsorbate by finite differences in our DFT code, 6 runs (171 atoms): 1,847 to 4,454 s each on 16 vCPUs (Intel Xeon)."]}